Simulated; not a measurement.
{"formula": "VPd6Zn", "space_group": "P4/mmm", "property": "altermagnetism and spin splitting", "method": {"name": "r²SCAN", "program": "dft", "known_error": "Its classing of a given order agreed with a second analysis for all 137 antiferromagnets in our tests, so it is as sure as the calculated order and structure."}, "notes": ["In the calculated order, spins are opposed in all of the V–V pairs at 3.87 Å and in none at 5.47 Å. The real crystal's pattern can be another.", "The remaining notes are on the crystal's structure and ground state.", "r²SCAN can give a metal moments that are too large, or that the real one lacks, and can choose the wrong order."], "structure": {"cell": {"a": 3.869, "c": 7.729}, "sites": [["V", "1a", 0, 0, 0], ["Pd", "1c", 0.5, 0.5, 0], ["Pd", "1d", 0.5, 0.5, 0.5], ["Pd", "4i", 0, 0.5, 0.2451], ["Zn", "1b", 0, 0, 0.5]], "relaxed_in": "r²SCAN", "starting_structure": "a calculated one from the Alexandria database"}, "values": {"is_altermagnet": false, "largest_spin_moment_within_a_sphere_μB": 1.28}, "ground_state": {"method": "r²SCAN", "program": "dft", "energy_above_hull_meV_per_atom": 0, "magnetic_order": "antiferromagnetic"}, "notes_on_the_results": {"notes": ["It isn't an altermagnet, since a translation takes one spin's atoms to the other's, which makes the two spins' bands the same at every k-point. None of the orders that were searched is one."]}}